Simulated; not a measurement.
{"formula": "HfTaN3", "space_group": "Pnma", "property": "band gap under pressure", "method": {"name": "r²SCAN, from cells of slightly less and more volume with the shape and atoms relaxed, at 0 K", "program": "dft", "known_error": "In our tests of r²SCAN on nine mostly stiff crystals without moments, the gap's dE/d ln V was on average 1.0 eV from the measured one and its dE/dP 7 meV per GPa, though a soft crystal's error per GPa can be many times that."}, "notes": ["The slopes leave out spin–orbit coupling, which can change them."], "caution": "The crystal's structure or ground state is in some doubt; see the notes after the results.", "structure": {"cell": {"a": 5.712, "b": 3.074, "c": 12.029}, "sites": [["Hf", "4c", 0.1575, 0.25, 0.2033], ["Ta", "4c", 0.2548, 0.25, 0.9507], ["N", "4c", 0.0304, 0.25, 0.3986], ["N", "4c", 0.1432, 0.25, 0.7844], ["N", "4c", 0.3713, 0.25, 0.5629]], "relaxed_in": "r²SCAN", "starting_structure": "a calculated one from the Alexandria database"}, "values": {"gap_slope_with_pressure_meV_per_GPa": -8.6, "gap_slope_with_log_volume_eV": 2.34, "least_direct_gap_slope_with_log_volume_eV": 2.1, "hydrostatic_bulk_modulus_GPa": 273}, "ground_state": {"method": "r²SCAN", "program": "dft", "energy_above_hull_meV_per_atom": 68, "band_gap_eV": 0.2, "band_gap_with_spin_orbit_eV": 0.23, "magnetic_order": "none"}, "notes_on_the_results": {"notes": ["With 1% less and more volume (steps of 0.01 in ln V), and the shape and atoms relaxed, the pressure changes by +2.81 and −2.64 GPa, which is a bulk modulus of 273 GPa. Each 1% of volume changes a by 0.34%, b by 0.22% and c by 0.44%.", "The r²SCAN gap changes by −21 meV when squeezed and by +25 meV when stretched, so dE/d ln V is 2.34 eV and dE/dP is −8.6 meV per GPa.", "The least direct gap changes by −19 meV when squeezed and by +23 meV when stretched, so its dE/d ln V is 2.10 eV and its dE/dP is −7.7 meV per GPa.", "The remaining notes are on the crystal's structure and ground state.", "In r²SCAN, a gap as narrow as this crystal's is often half the real one, or less."]}, "run_times": {"this_property": ["r²SCAN relaxation in a fixed cell, 6 runs (20 atoms, 180 k-points): from 11 s (2 steps) to 37 s (6 steps) on 16 vCPUs, summing to 2.7 min.", "r²SCAN single point with band energies, 3 runs (20 atoms, 112 k-points, bands at 143 k-points): 9 to 15 s each on 16 vCPUs (AMD EPYC), summing to 36 s.", "Together these used 52 vCPU-minutes."]}}